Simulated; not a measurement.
{"formula": "Ga4SnS7", "space_group": "Pc", "property": "the band gap in LAK, TASK, mTASK or HLE17, semilocal stand-ins for a hybrid", "method": {"name": "a meta-GGA made for gaps, starting from the crystal as relaxed in r²SCAN", "program": "VASP 6.6.1", "settings": {"functional": "HLE17"}, "run_in": "HLE17", "in_general": "Each meta-GGA is self-consistent on the ground state's structure and magnetic order, without spin–orbit coupling. Against measured gaps, our mean signed errors for s–p semiconductors and for insulators over 4.5 eV were: TASK +0.1 and −0.5 eV, mTASK +0.4 and +0.5, LAK −0.2 and −2.4, HLE17 −0.3 and −1.7, and r²SCAN −0.6 and −2.5. All were low for oxides with empty d shells, and TASK averaged −0.7 in oxides and fluorides. VASP gives the levels, and our own scripts find the band edges. Any check in GPAW calls Libxc through a wrapper of our own for LAK and HLE17, and makes some of its PAW files afresh.", "caveats": ["HLE17's authors scaled its exchange and correlation empirically, partly to match semiconductors' measured band gaps, and this crystal may have been among those used."]}, "values": {"band_gap_in_HLE17_in_eV": 2.82, "excess_of_the_least_direct_gap_over_the_band_gap_in_HLE17_in_eV": 0.14}, "structure": {"cell": {"a": 7.31, "b": 6.42, "c": 12.515, "beta": 106.36}, "sites": [["Ga", "2a", 0, 0.0605, 0], ["Ga", "2a", 0.2491, 0.4251, 0.508], ["Ga", "2a", 0.3703, 0.2469, 0.2424], ["Ga", "2a", 0.5044, 0.0726, 0.0022], ["Sn", "2a", 0.8489, 0.3677, 0.1984], ["S", "2a", 0.0916, 0.0642, 0.1915], ["S", "2a", 0.2163, 0.2435, 0.9294], ["S", "2a", 0.3629, 0.4198, 0.6924], ["S", "2a", 0.4771, 0.2628, 0.4367], ["S", "2a", 0.6029, 0.0608, 0.1935], ["S", "2a", 0.7325, 0.2586, 0.9565], ["S", "2a", 0.9626, 0.2702, 0.4358]], "relaxed_in": "r²SCAN", "starting_structure": "a measured one from the Crystallography Open Database"}, "notes_on_the_results": {"notes": ["Band gap in HLE17, by VASP, on the structure that r²SCAN gave: 2.82 eV, indirect, from the zone-boundary point k = (0.5, 0, 0) to Γ. The least direct gap is 2.96 eV, at Γ. Here k is in the reciprocal axes of the conventional cell.", "Band gap in r²SCAN itself, by our DFT code in the ground state: 2.70 eV, indirect, from the zone-boundary point k = (0.5, 0, 0) to Γ."]}, "run_times": {"this_calculation": ["VASP, HLE17 ground state and band-edge search (24 atoms, 24 k-points): 14 min on 16 vCPUs (AMD EPYC)."]}}